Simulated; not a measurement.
{"step": "AlBr3* → AlBr2* + Br*", "face": "D0₂₃-ZrAl₃(110)", "about": "Part of a network of reactions for the thermal atomic layer deposition of ZrAl3 on itself. The slab was cut from the crystal at rev-vdW-DF2's lattice (a = 4.007, c = 17.296 Å), and is 8.6 Å thick, with its lowest 57% of atoms held and Al outermost. In rev-vdW-DF2 it had the lowest surface energy of 26 endings of 5 low-index faces that aren't polar, each in its smallest cell, at chemical potentials midway between those of the film's equilibria with its two neighbouring solids. In rev-vdW-DF2's tests of this slab with Cl, CO and an adatom, a finer k-mesh than the energies' moved an energy of adsorption by up to 0.03 eV (1.9%), a wider cell (where the site was the same) by 0.01 eV (0.7%), and more held layers by 0.05 eV (3.6%), where the percentages are of those energies' mean size. The film is taken to be this form of the crystal, though it may grow in another, or be amorphous.", "method": "Plane-wave PAW DFT in our DFT code. rev-vdW-DF2 made the structures and vibrations, from starts that learned potentials proposed, and r²SCAN+rVV10, optB88-vdW and RPBE are single points on those structures. optB88-vdW is close kin to rev-vdW-DF2, so their agreement shows little, and RPBE has no dispersion, so it binds large fragments too weakly. A star marks what is adsorbed. Each fragment is alone in its cell on a clean face, where a film that grows is crowded and rough. Energies are electronic, with no zero-point energy unless they say so. The slab is Al66Zr18, with its lowest 48 atoms held, in a cell of 1.47 nm² by 25 Å, with a dipole correction. Its k-mesh is 2×2 shifted for structures and 3×3 shifted for energies, which are extrapolated from a Gaussian smearing of 0.2 eV. Each energy had a search for lower electronic states. rev-vdW-DF2's also tested for a magnet, and the other methods have spin only where it found one. Wavenumbers are with the slab held still, so by the reduced mass the stretch of a bond to one of its atoms is too low, by up to about half where that atom is much the lighter. Reactants and products are each at their lowest found, and apart, from runs that aren't among those timed here. Free molecules and solids were relaxed in rev-vdW-DF2 too, in cells and meshes of their own, and each method has one cutoff for them and the slab. Atoms count as bonded within 1.22 times the sum of their covalent radii plus 0.1 Å, and hollows of different stacking aren't told apart.", "search": "The learned potential PET-MAD began 18 scans and 40 guesses with the bonds half made, and refined the lowest, which it also tried at 24 other places. Another learned potential climbed from 32 copies of the lowest tops. DFT tried 2 of the lowest paths, and a lower one may exist. Moves between sites and conformers are taken to be faster than the step. One calculator jumped between all these structures, which is the likely cause of any warning on its trajectory's energy.", "known_errors": ["Against 15 barriers of small molecules on Ru, Rh, Ir and NiAl, derived from measurements (three are those of functionals that match molecular beams, one of them RPBE), the mean absolute error was 0.41 eV (46% of the mean size) in rev-vdW-DF2, 0.50 (55%) in r²SCAN+rVV10, 0.35 (39%) in optB88-vdW and 0.16 (18%) in RPBE. On average rev-vdW-DF2 put the 7 from the gas 0.56 eV (77%) too low, the 5 splittings on the surface 0.29 eV (31%) too low and the 3 recombinations 0.28 eV (22%) too high. In rev-vdW-DF2, 29 differences between them of over 0.2 eV (0.87 on average) were 58% off, and 86% had the right sign. So rev-vdW-DF2 missed our pass mark (0.2 eV and 25%, with differences under 50% off and 85% right in sign). RPBE met it. Trends between faces are barely tested. No measured case had a halogen, a precursor or a large ligand, or was on Mo or a silicide.", "In all 26 whole reactions that were checked against tabulated enthalpies (of metal halides, carbonyls and RuO₄), all four methods put the way from the gaseous precursor to the film too far uphill, by a mean 1.6 to 1.9 eV a molecule (47% to 57% of the mean size). Their spread doesn't show this error, and how it's shared among the steps is unknown.", "A random 162 steps were searched again on PET-MAD alone, about three times as hard and from another seed. In rev-vdW-DF2 its top was over 0.1 eV lower (about 14% of a typical barrier) in 24, and that much higher in 11. Only 10 of the lower ones were converged saddles that lead to the products, and those were at most 0.5 eV lower.", "As a test of the program alone, VASP made r²SCAN+rVV10 single points on the same structures for 1099 steps of smaller fragments without spin. Its barriers differed from our DFT code's by a mean 0.004 eV (0.6% of their mean size), and by at most 0.03."], "outcome": "The top is a saddle that was converged on DFT's forces, with a negative curvature along its mode. DFT relaxations from its two sides gave the structures before and after it. Those could stop at 0.05 eV/Å, so either may be a shelf and no true minimum.", "top_above_the_reactants_eV": {"rev-vdW-DF2": 0.02, "r²SCAN+rVV10": 0.04, "optB88-vdW": 0.02, "RPBE": 0.01, "range": "0.03 eV, of values near zero (0.02 eV without RPBE)"}, "top_above_the_free_molecule_eV": {"rev-vdW-DF2": -2.36, "r²SCAN+rVV10": -2.43, "optB88-vdW": -2.31, "RPBE": -1.44, "range": "0.99 eV, 46% of their mean size (0.12 eV without RPBE)", "signs": "agree"}, "reaction_energy_eV": {"rev-vdW-DF2": -0.12, "r²SCAN+rVV10": -0.1, "optB88-vdW": -0.11, "RPBE": -0.21, "range": "0.11 eV, 81% of their mean size (0.02 eV without RPBE)", "signs": "agree"}, "rates": {"about": "By transition-state theory, at kT/h over the highest in free energy of the top and the two sides, with no tunnelling, diffusion or count of equivalent paths. Where two fragments meet, a constant is per site, and is to be multiplied by both coverages. The adsorbate's atoms vibrate harmonically on a rigid slab, with imaginary modes and those under 50 cm⁻¹ raised to that, which understates the entropy of what is loosely bound.", "°C": [200, 300, 400], "forward": {"rev-vdW-DF2_zero_point_change_to_the_top_eV": -0.01, "rev-vdW-DF2_prefactor_over_the_top_at_300_°C_per_s": "2.8e+12", "log10_rate_constant_per_s": {"rev-vdW-DF2": [12.3, 12.3, 12.4], "r²SCAN+rVV10": [12.1, 12.2, 12.2], "optB88-vdW": [12.3, 12.3, 12.4], "RPBE": [12.4, 12.4, 12.4], "range": [0.3, 0.2, 0.2], "range_without_RPBE": [0.2, 0.1, 0.2]}}, "backward": {"rev-vdW-DF2_zero_point_change_to_the_top_eV": 0.0, "rev-vdW-DF2_prefactor_over_the_top_at_300_°C_per_s": "1.4e+12", "log10_rate_constant_per_s": {"rev-vdW-DF2": [10.7, 11.0, 11.2], "r²SCAN+rVV10": [10.7, 11.0, 11.2], "optB88-vdW": [10.8, 11.0, 11.2], "RPBE": [9.8, 10.2, 10.5], "range": [1.0, 0.8, 0.7], "range_without_RPBE": [0.1, 0.0, 0.0]}}, "from_the_gas": {"about": "Of an ideal gas that is trapped at every collision, and then either leaves or takes this step, on 15 sites a nm².", "collisions_per_site_and_s_at_10_Pa": [4900.0, 4500.0, 4100.0], "log10_chance_per_collision": {"rev-vdW-DF2": [0.0, 0.0, 0.0], "r²SCAN+rVV10": [0.0, 0.0, 0.0], "optB88-vdW": [0.0, 0.0, 0.0], "RPBE": [0.0, 0.0, 0.0], "range": [0.0, 0.0, 0.0], "range_without_RPBE": [0.0, 0.0, 0.0]}}}, "in_rev-vdW-DF2": {"apart": {"AlBr3*": "Al to 3 Al and 1 Zr; Br to 1 Al (×3)", "AlBr2*": "Al to 4 Al and 1 Zr; Br to 1 Al (×2)", "Br*": "Br to 2 Al"}, "along_the_path": {"before": {"eV_against_the_top_on_the_structures_mesh": -0.02, "parting_Al1–Br4_Å": 2.61, "bonded": "Al to 3 Al and 1 Zr; Br to 1 Al (×3)"}, "top": {"eV_against_the_top_on_the_structures_mesh": 0.0, "parting_Al1–Br4_Å": 2.92, "bonded": "Al to 4 Al and 1 Zr; Br to 1 Al (×3)"}, "after": {"eV_against_the_top_on_the_structures_mesh": -0.15, "parting_Al1–Br4_Å": 3.78, "bonded": "Al to 4 Al and 1 Zr; Br to 1 Al (×2); Br to 2 Al"}}, "at_the_top": {"bonds_to_the_slab_Å": {"Al1–Zr(s)": [2.75], "Al1–Al(s)": [2.83, 2.95, 2.96, 3.14], "Br2–Al(s)": [2.77], "Br3–Al(s)": [2.75], "Br4–Al(s)": [2.47]}, "own_bonds_Å": {"Al1–Br2": 2.41, "Al1–Br3": 2.43, "Al1–Br4": 2.92}, "bader_charge_e": -1.35, "bader_charges_e": {"Al1": 0.99, "Br2": -0.79, "Br3": -0.79, "Br4": -0.76}, "work_function_eV": {"clean": 4.21, "with_it": 4.52}, "d_band_centre_of_the_bonded_atoms_when_clean_eV": 1.24, "largest_move_of_a_slab_atom_Å": 0.11, "wavenumbers_cm-1": "44i 33 41 51 67 80 87 121 128 161 310 343", "structure_Å": "Al1 0.00 0.00 1.27; Br2 -1.96 0.65 2.50; Br3 1.98 0.33 2.63; Br4 -0.12 -2.72 2.31; Zr(s) 0.17 0.06 -1.47; Al(s) 2.68 -0.38 0.06; Al(s) 0.73 -2.43 0.01; Al(s) -2.48 0.61 -0.21; Al(s) -0.39 2.67 -0.33"}}, "notes": ["No barrier was sought between the gas and its adsorbed state."], "run_times": ["a search for a fragment's poses with the learned potential PET-MAD (88 atoms): 505 s on 16 vCPUs (Intel Xeon).", "a search for a step's saddles with the learned potential PET-MAD (88 atoms): 585 s on 16 vCPUs (Intel Xeon).", "rev-vdW-DF2 search for a saddle and its ends in our DFT code, with the learned potential PET-MAD choosing the steps (88 atoms): 526 s on 16 vCPUs (AMD EPYC).", "rev-vdW-DF2 relaxation of a slab in our DFT code (84 atoms): 34 s on 16 vCPUs (Intel Xeon).", "rev-vdW-DF2 single point on a slab in our DFT code, with a search for lower electronic states, 3 runs (84 to 88 atoms): 63 to 426 s each on 16 vCPUs (AMD EPYC, Intel Xeon).", "r²SCAN+rVV10 single point on a slab in our DFT code, with a search for lower electronic states, 2 runs (84 to 88 atoms): 99 to 137 s each on 16 vCPUs (AMD EPYC, Intel Xeon).", "optB88-vdW single point on a slab in our DFT code, with a search for lower electronic states, 2 runs (84 to 88 atoms): 56 to 118 s each on 16 vCPUs (AMD EPYC, Intel Xeon).", "RPBE single point on a slab in our DFT code, with a search for lower electronic states, 2 runs (84 to 88 atoms): 31 to 91 s each on 16 vCPUs (AMD EPYC, Intel Xeon).", "searches for saddles and their ends with a learned potential, and not DFT (88 atoms): 13 s on one shared H100.", "rev-vdW-DF2 force constants of an adsorbate by finite differences in our DFT code (88 atoms): 235 s on 16 vCPUs (AMD EPYC)."]}